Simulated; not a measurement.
{"material": "amorphous Si₅₀Al₂₉Hf₂₁ oxide", "nominal_atomic_percent": {"Al": 10.16, "Hf": 7.36, "O": 64.97, "Si": 17.51}, "how_its_cells_were_made": "The learned potential PET-MAD-S 1.6 cooled 6 melts of about 98 atoms (starting temperature 3700 to 4500 K) at 81 to 99 K/ps, with its pressure corrected to DFT's, to 45% of their starting temperature, and then to 300 K in a few ps. VASP, in r²SCAN+rVV10 without spin, then relaxed each glass's atoms and volume at 0 K. Springs kept the hot anions from pairing. So fast a quench leaves more disorder than a real glass has, and the composition may really crystallise or unmix.", "cell": "Number 3 of 6. One cell's values scatter about the glass's.", "atoms_in_the_cell": {"Al": 10, "Hf": 8, "O": 67, "Si": 18}, "structure": {"method": "A learned potential's quench, last relaxed in r²SCAN+rVV10 by our DFT code.", "cubic_cell_side_angstrom": 11.151, "positions_angstrom": {"Al": [[8.0, 7.37, 6.93], [3.53, 9.59, 1.87], [2.54, 2.95, 6.64], [1.83, 6.14, 9.48], [3.08, 1.18, 4.25], [2.14, 0.41, 10.69], [8.47, 3.5, 0.52], [2.61, 9.21, 5.11], [5.24, 2.31, 8.52], [0.19, 5.04, 7.12]], "Hf": [[6.77, 5.38, 10.05], [1.47, 0.06, 7.16], [0.19, 8.05, 7.05], [10.61, 10.28, 1.21], [5.13, 3.37, 4.46], [3.32, 9.17, 8.63], [0.1, 5.32, 2.01], [1.02, 2.17, 1.66]], "O": [[9.94, 5.9, 3.44], [9.25, 1.81, 8.18], [10.84, 0.71, 2.61], [7.88, 0.27, 9.64], [6.18, 10.82, 0.39], [1.16, 6.3, 7.86], [6.55, 8.26, 6.68], [4.74, 9.1, 9.99], [5.76, 4.49, 5.98], [3.54, 11.0, 0.56], [10.8, 9.02, 2.69], [6.71, 4.17, 0.69], [8.38, 6.43, 10.53], [0.54, 0.65, 0.3], [8.18, 6.17, 5.61], [4.75, 10.28, 2.86], [3.22, 7.24, 9.64], [0.19, 1.78, 4.99], [7.03, 6.08, 8.03], [5.88, 4.03, 8.68], [1.21, 9.36, 0.34], [5.5, 6.61, 10.77], [0.91, 8.53, 9.02], [9.8, 10.76, 4.81], [7.11, 0.39, 3.11], [9.97, 4.2, 1.01], [2.31, 10.91, 9.05], [4.7, 4.17, 2.7], [1.66, 4.13, 1.1], [6.82, 3.0, 3.57], [9.97, 4.11, 5.31], [0.8, 6.64, 10.85], [5.21, 1.96, 1.31], [2.24, 4.48, 9.62], [6.58, 1.53, 7.74], [1.38, 1.9, 7.39], [9.26, 7.69, 8.38], [8.07, 3.87, 7.25], [10.86, 10.25, 7.1], [8.74, 10.51, 0.81], [1.21, 4.08, 6.01], [8.36, 3.68, 9.89], [10.68, 6.31, 6.07], [9.03, 1.96, 3.95], [10.09, 8.5, 10.81], [4.87, 1.26, 4.26], [6.12, 10.3, 5.16], [3.95, 2.69, 7.5], [2.08, 9.07, 6.92], [2.34, 2.16, 11.03], [1.2, 6.88, 2.59], [7.61, 8.91, 10.21], [0.53, 3.67, 3.28], [2.3, 9.28, 3.16], [4.82, 1.39, 9.94], [10.46, 4.2, 8.31], [0.98, 8.31, 4.94], [3.8, 8.09, 1.07], [4.59, 9.89, 7.36], [2.36, 1.36, 2.69], [2.44, 11.06, 5.33], [3.11, 2.8, 4.96], [8.24, 2.07, 1.43], [4.2, 4.09, 0.13], [8.27, 10.82, 7.06], [4.19, 8.51, 5.24], [9.36, 8.53, 6.12]], "Si": [[4.98, 0.73, 0.24], [8.81, 7.86, 9.95], [9.08, 3.41, 8.43], [0.2, 3.41, 4.85], [5.39, 9.18, 6.11], [7.58, 10.41, 10.85], [9.55, 5.7, 4.99], [0.55, 8.22, 10.56], [5.24, 3.6, 1.29], [6.65, 4.64, 7.3], [4.38, 7.74, 10.78], [0.95, 8.29, 3.28], [7.76, 1.86, 2.94], [7.94, 0.83, 8.14], [2.65, 3.76, 10.98], [9.44, 10.13, 6.25], [5.75, 11.06, 3.81], [10.23, 0.96, 4.1]]}}, "density": {"method": "The volume that VASP's r²SCAN+rVV10 gave after the learned potential's quench.", "known_error": "It was 4% from the measured density (root mean square) in 45 oxide glasses and dense films.", "g_per_cm3": 3.92}, "thermal_conductivity": {"method": "Calculated by the harmonic theory of Allen and Feldman, in r²SCAN+rVV10 without spin, by our plane-wave PAW DFT code. That relaxed the cell's atoms again at its volume, to 0.003 eV/Å, and found its force constants by perturbation theory, at 500 eV and Γ. They were interpolated to 4×4×4 wavevectors, with the long-ranged forces of the Born charges. A mode's diffusivity sums its couplings to the others by the heat flux, and we gave that sum's delta function a Gaussian's standard deviation of 1.4 meV, which is four spacings of the lower half of the modes. The modes have Bose–Einstein statistics, and the structure is frozen at every temperature. Anharmonicity, the long free paths of sound waves, any electrons' heat and a film's interfaces are left out.", "known_error": "It usually reads low, and it failed its check on films. For about 55 bulk oxide glasses at room temperature, it gave a median 0.8 of the measured value, and 0.65 to 1.1 for eight in ten. About a quarter of those were measured as diffusivities, which we multiplied by our own heat capacities. For 19 oxide and nitride films the median was 0.8 too, but that range was 0.5 to 1.6, and it predicted the changes between one laboratory's films no better than assuming none. In–Zn and In–Ga–Zn oxides read 0.45 to 0.75, and no oxide of Hf or Zr could be checked. Other temperatures are nearly unchecked, and the cold values can be much lower still, as Si₃N₄'s was at 100 K.", "cautions": ["Some of these results are doubtful; see the notes after them."], "at_300_k_w_per_m_k": 0.685, "along_x_y_and_z_at_300_k_w_per_m_k": [0.696, 0.703, 0.656], "by_temperature_w_per_m_k": {"100 K": 0.342, "150 K": 0.471, "200 K": 0.564, "250 K": 0.633, "300 K": 0.685, "400 K": 0.756, "500 K": 0.8, "600 K": 0.829}, "notes_on_the_results": {"cautions": ["In this cell, some interpolated modes away from Γ are imaginary, and are left out."]}}, "dielectric_response": {"method": "Perturbation theory in r²SCAN+rVV10 by our DFT code, on a shifted 2×2×2 mesh, with the ions' part from the harmonic modes at Γ. One soft mode can dominate that part in a cell.", "known_error": "These weren't themselves checked against measurements. In 356 oxide cells both constants were a median 2% above those of a method in VASP, whose static constant erred by about 25% against measured oxides. That one was 1.6 to 1.8 times too high for five of nine films with much La or Zr, and only 0.4 to 0.6 of the four highest measured constants, those of Nb₂O₅, SrTa₂O₆, LaLuO₃ and a bismuth borate.", "electronic_dielectric_constant": 2.68, "static_dielectric_constant": 8.08, "mean_born_charges_e": {"Al": 2.81, "Hf": 4.28, "O": -1.81, "Si": 3.28}}, "run_times": ["r²SCAN+rVV10 relaxation, perturbation theory with a field and Allen–Feldman sums in our DFT code (103 atoms): 506 s on 16 vCPUs (AMD EPYC)."]}